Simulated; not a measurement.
{"formula": "SiC", "space_group": "P3m1", "property": "spin–orbit splittings at the band edges", "method": {"name": "r²SCAN with spin–orbit coupling", "program": "our DFT code", "known_error": "In our tests on 11 semiconductors with no atom heavier than tellurium, r²SCAN's split-off energies were typically 5% under the measured ones (in Carrier and Wei, arXiv:cond-mat/0403409), while its gaps are usually too narrow, and its spin splittings have had only one test against measurement (Sakano et al., arXiv:1205.3005)."}, "notes": ["The bands, and so the gap, were made self-consistent with spin–orbit coupling, with no atom moved.", "Coordinates of k are in the reciprocal axes of the conventional cell.", "The remaining notes are on the crystal's structure and ground state.", "The gap in r²SCAN is typically 20 to 30% too narrow, by our tests."], "caution": "The crystal's structure or ground state is in some doubt; see the notes after the results.", "values": {"r²SCAN_gap_without_the_coupling_eV": 2.2, "r²SCAN_gap_with_the_coupling_eV": 2.19, "valence_top_at": "Γ", "conduction_bottom_at": "near k = (0.5, 0, 0.33)", "valence_spin_splitting_meV": 0, "valence_spin_splitting_coefficient_α_eV_Å": "under 0.05", "conduction_spin_splitting_meV": 0, "conduction_spin_splitting_coefficient_α_eV_Å": "under 0.05"}, "measured": ["Measured on SiC (3C): band gap 2.3 eV (indirect; same value listed for 0 K and room temperature).", "Measured on SiC (4H polytype, P63mc): band gap 3.26 eV.", "Measured on SiC (4H, P63mc): band gap 3.27 eV (indirect, exciton gap)."], "structure": {"cell": {"a": 3.079, "c": 90.638}, "sites": [["Si", "1a", 0, 0, 0], ["Si", "1a", 0, 0, 0.0556], ["Si", "1a", 0, 0, 0.1112], ["Si", "1a", 0, 0, 0.2222], ["Si", "1a", 0, 0, 0.2778], ["Si", "1a", 0, 0, 0.3889], ["Si", "1a", 0, 0, 0.4445], ["Si", "1a", 0, 0, 0.5556], ["Si", "1a", 0, 0, 0.6667], ["Si", "1a", 0, 0, 0.7223], ["Si", "1a", 0, 0, 0.8333], ["Si", "1a", 0, 0, 0.8889], ["Si", "1b", "1/3", "2/3", 0.0278], ["Si", "1b", "1/3", "2/3", 0.1389], ["Si", "1b", "1/3", "2/3", 0.1945], ["Si", "1b", "1/3", "2/3", 0.3056], ["Si", "1b", "1/3", "2/3", 0.3612], ["Si", "1b", "1/3", "2/3", 0.4722], ["Si", "1b", "1/3", "2/3", 0.5278], ["Si", "1b", "1/3", "2/3", 0.6111], ["Si", "1b", "1/3", "2/3", 0.6945], ["Si", "1b", "1/3", "2/3", 0.7778], ["Si", "1b", "1/3", "2/3", 0.8611], ["Si", "1b", "1/3", "2/3", 0.9445], ["Si", "1c", "2/3", "1/3", 0.0834], ["Si", "1c", "2/3", "1/3", 0.1667], ["Si", "1c", "2/3", "1/3", 0.25], ["Si", "1c", "2/3", "1/3", 0.3334], ["Si", "1c", "2/3", "1/3", 0.4167], ["Si", "1c", "2/3", "1/3", 0.5], ["Si", "1c", "2/3", "1/3", 0.5833], ["Si", "1c", "2/3", "1/3", 0.6389], ["Si", "1c", "2/3", "1/3", 0.75], ["Si", "1c", "2/3", "1/3", 0.8056], ["Si", "1c", "2/3", "1/3", 0.9167], ["Si", "1c", "2/3", "1/3", 0.9723], ["C", "1a", 0, 0, 0.0208], ["C", "1a", 0, 0, 0.0764], ["C", "1a", 0, 0, 0.132], ["C", "1a", 0, 0, 0.2431], ["C", "1a", 0, 0, 0.2987], ["C", "1a", 0, 0, 0.4097], ["C", "1a", 0, 0, 0.4653], ["C", "1a", 0, 0, 0.5764], ["C", "1a", 0, 0, 0.6875], ["C", "1a", 0, 0, 0.7431], ["C", "1a", 0, 0, 0.8542], ["C", "1a", 0, 0, 0.9098], ["C", "1b", "1/3", "2/3", 0.0487], ["C", "1b", "1/3", "2/3", 0.1597], ["C", "1b", "1/3", "2/3", 0.2153], ["C", "1b", "1/3", "2/3", 0.3264], ["C", "1b", "1/3", "2/3", 0.382], ["C", "1b", "1/3", "2/3", 0.4931], ["C", "1b", "1/3", "2/3", 0.5487], ["C", "1b", "1/3", "2/3", 0.632], ["C", "1b", "1/3", "2/3", 0.7154], ["C", "1b", "1/3", "2/3", 0.7987], ["C", "1b", "1/3", "2/3", 0.882], ["C", "1b", "1/3", "2/3", 0.9654], ["C", "1c", "2/3", "1/3", 0.1043], ["C", "1c", "2/3", "1/3", 0.1876], ["C", "1c", "2/3", "1/3", 0.2709], ["C", "1c", "2/3", "1/3", 0.3543], ["C", "1c", "2/3", "1/3", 0.4376], ["C", "1c", "2/3", "1/3", 0.5209], ["C", "1c", "2/3", "1/3", 0.6042], ["C", "1c", "2/3", "1/3", 0.6598], ["C", "1c", "2/3", "1/3", 0.7708], ["C", "1c", "2/3", "1/3", 0.8264], ["C", "1c", "2/3", "1/3", 0.9375], ["C", "1c", "2/3", "1/3", 0.9931]], "relaxed_in": "r²SCAN", "starting_structure": "a measured one from the Crystallography Open Database"}, "ground_state": {"method": "r²SCAN", "program": "our DFT code", "energy_above_hull_meV_per_atom": 0, "magnetic_order": "none"}, "notes_on_the_results": {"notes": ["Without the coupling, neither edge is a threefold level that lies clear of the other bands, so no split-off energy is given.", "Spins at the valence edge: the band's two branches lie within 1 meV of each other. Near Γ they have no splitting that is linear in k, or one with a coefficient under 0.05 eV Å.", "Spins at the conduction edge: the band's two branches lie within 1 meV of each other. Near L they have no splitting that is linear in k, or one with a coefficient under 0.05 eV Å. The fit gives about 0.011, which is too small to be resolved here.", "The remaining notes are on the crystal's structure and ground state.", "Another structure of this formula is level with the crystal within the error of its estimate. The estimate rests on a stored DFT result in VASP's r²SCAN, shifted by a fit to the scale of our DFT code's r²SCAN. Only the shift depends on a structure that a learned potential relaxed."]}, "run_times": {"this_property": ["Our DFT code, r²SCAN+SOC single point with band energies (72 atoms, 64 k-points, with a search for the band edges over many further k-points): 4.7 min on 16 vCPUs (AMD EPYC)."]}}